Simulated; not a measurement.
{"formula": "La2PdO4", "space_group": "I4/mmm", "property": "phonon-limited electrical resistivity", "method": {"name": "An attempt at harmonic phonons and their coupling to the electrons by linear response in r²SCAN, without spin–orbit coupling", "program": "dft", "known_error": "In our tests, several metals that have been made had an imaginary phonon in PBEsol, and of the 48 that didn't, three had one in r²SCAN."}, "notes": ["The remaining notes are on the crystal's structure and ground state.", "A real form can lie above another if it is made at high pressure or temperature. DFT can also misrank two forms, as r²SCAN puts rutile above anatase, and hcp Co above bcc."], "caution": "The crystal's structure or ground state is in some doubt; see the notes after the results.", "values": {"resistivity_300K_microohm_cm": null}, "structure": {"cell": {"a": 4.065, "c": 12.587}, "sites": [["La", "4e", 0, 0, 0.3493], ["Pd", "2a", 0, 0, 0], ["O", "4c", 0, 0.5, 0], ["O", "4d", 0, 0.5, 0.25]], "relaxed_in": "r²SCAN", "starting_structure": "a measured one from the Crystallography Open Database"}, "ground_state": {"method": "r²SCAN", "program": "dft", "energy_above_hull_meV_per_atom": 43, "magnetic_order": "none"}, "notes_on_the_results": {"notes": ["No value is given. In r²SCAN it has an imaginary harmonic phonon, of 22.4i meV at q = (0.5, 0.5, 0) in the reciprocal axes of the cell that is given. The crystal may distort, or be held by its atoms' own motion, or the functional may be wrong. In that phonon, O has 100% of the atoms' mean square displacement. That displacement is 100% in the plane of a and b. Of the mean square motion between O and its nearest neighbours (Pd and La), 1% is along the bonds and the rest across them.", "The remaining notes are on the crystal's structure and ground state.", "Another structure of this formula, one from Alexandria in space group Cmce, lies 18 meV per atom below the crystal."]}, "run_times": {"this_property": ["r²SCAN single point, 2 runs (7 atoms): 6 s (100 k-points) and 11 s (864 k-points) on 4 vCPUs (AMD EPYC).", "r²SCAN relaxation (7 atoms, 400 k-points, 3 steps): 12 s on 4 vCPUs (AMD EPYC).", "r²SCAN DFPT electron–phonon coupling with its ground state, Boltzmann resistivity and Eliashberg equations, stopped early after an imaginary phonon (7 atoms, 432 k-points, 16-point q-mesh): 86 s on 60 vCPUs (Intel Xeon).", "Together these used 88 vCPU-minutes."]}}